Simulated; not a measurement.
{"formula": "KGaAs2O7", "space_group": "P-1", "property": "band gap under pressure", "method": {"name": "r²SCAN, from cells of slightly less and more volume with the shape and atoms relaxed, at 0 K", "program": "dft", "known_error": "In our tests of r²SCAN on nine mostly stiff crystals without moments, the gap's dE/d ln V was on average 1.0 eV from the measured one and its dE/dP 7 meV per GPa, though a soft crystal's error per GPa can be many times that."}, "notes": ["The remaining notes are on the crystal's structure and ground state.", "The gap in r²SCAN is typically 20 to 30% too narrow, by our tests."], "values": {"gap_slope_with_pressure_meV_per_GPa": 66.5, "gap_slope_with_log_volume_eV": -3.35, "least_direct_gap_slope_with_log_volume_eV": -3.54, "hydrostatic_bulk_modulus_GPa": 50.4}, "structure": {"cell": {"a": 6.293, "b": 6.381, "c": 8.195, "alpha": 96.24, "beta": 104.06, "gamma": 103.8}, "sites": [["K", "1a", 0, 0, 0], ["K", "1b", 0, 0, 0.5], ["Ga", "2i", 0.3757, 0.6926, 0.2242], ["As", "2i", 0.1735, 0.4652, 0.8096], ["As", "2i", 0.4829, 0.2457, 0.3343], ["O", "2i", 0.0913, 0.6964, 0.2807], ["O", "2i", 0.208, 0.6513, 0.9788], ["O", "2i", 0.2318, 0.6157, 0.6477], ["O", "2i", 0.3112, 0.3767, 0.2225], ["O", "2i", 0.334, 0.2895, 0.83], ["O", "2i", 0.4272, 0.0025, 0.213], ["O", "2i", 0.4476, 0.2363, 0.5286]], "relaxed_in": "r²SCAN", "starting_structure": "a measured one from the Crystallography Open Database"}, "ground_state": {"method": "r²SCAN", "program": "dft", "energy_above_hull_meV_per_atom": 0, "band_gap_eV": 3.83, "magnetic_order": "none"}, "notes_on_the_results": {"notes": ["With 2% less and more volume (steps of 0.02 in ln V), and the shape and atoms relaxed, the pressure changes by +1.04 and −0.98 GPa, which is a bulk modulus of 50.4 GPa. Each 1% of volume changes a by 0.21%, b by 0.25% and c by 0.48%, and the angles too.", "The r²SCAN gap changes by +65 meV when squeezed and by −70 meV when stretched, so dE/d ln V is −3.35 eV and dE/dP is 66.5 meV per GPa.", "The least direct gap changes by +68 meV when squeezed and by −73 meV when stretched, so its dE/d ln V is −3.54 eV and its dE/dP is 70.2 meV per GPa."]}, "run_times": {"this_property": ["r²SCAN relaxation in a fixed cell, 9 runs (22 atoms, 120 k-points): from 16 s (2 steps) to 41 s (5 steps) on 16 vCPUs (AMD EPYC), summing to 4.5 min.", "r²SCAN single point with band energies, 3 runs (22 atoms, 40 k-points): from 12 s to 17 s (both of those: bands at 94 k-points) on 16 vCPUs (AMD EPYC), summing to 41 s.", "Together these used 83 vCPU-minutes."]}}